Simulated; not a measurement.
{"formula": "UIBrF", "space_group": "R3m", "property": "magnetic ground state among collinear orders", "method": {"name": "r²SCAN+rVV10", "program": "dft", "known_error": "On compounds of Ce, Yb and the actinides in our tests, it told rightly whether a magnet has a net moment or is an antiferromagnet in 29 of 41, and gave moments to 30 of 43 that have no magnetic order. Its competing phases and elements may have used any of our builds. Put on one zero, their energies agreed within 0.13 meV per atom in nine of ten, but about one magnetic run in fifty ended in another state."}, "notes": ["The moments are spins alone, and a site's is that within a sphere whose radius is about 0.4 of its atom's shortest bond.", "The values with spin–orbit coupling rest on a further run, with no atom moved and the spins started along c. All the others leave it out. A small change in an actinide's spin doesn't show that the coupling matters little.", "A partly filled 5f shell has several states in r²SCAN, and a calculation can end in one that is up to 0.1 eV per atom above the lowest, with another gap and another ranking of the magnetic orders.", "The moments on uranium are the spins alone, without the orbital moment, which opposes the spin and is usually as large or larger. The real moments on uranium, and their order, may be quite different, or they may vanish.", "r²SCAN puts the filled 5f levels of uranium too high and the empty ones too low, so the real gap may be much wider than r²SCAN's, as it was by 1.5 to 2 eV in our tests of three dioxides.", "With spin–orbit coupling a gap in r²SCAN+rVV10 is usually too narrow, so it needn't be nearer the real one than the gap without."], "caution": "Some of these results are doubtful; see the notes after them.", "structure": {"cell": {"a": 4.215, "c": 22.156}, "sites": [["U", "3a", 0, 0, 0], ["I", "3a", 0, 0, 0.4334], ["Br", "3a", 0, 0, 0.2466], ["F", "3a", 0, 0, 0.6656]], "relaxed_in": "r²SCAN+rVV10", "starting_structure": "a calculated one from the Alexandria database"}, "values": {"magnetic_order": "ferromagnetic", "kind_of_order_is_decided_in_this_method": false, "net_moment_μB_per_formula_unit": 3.0, "magnetisation_T": 0.31, "site_moments_μB": {"U": 2.5}, "with_spin_orbit": {"sizes_of_spin_moments_μB": {"U": 2.39}, "net_spin_moment_μB_per_formula_unit": 2.89}, "without_it_on_the_same_k_points": {"sizes_of_spin_moments_μB": {"U": 2.5}, "net_spin_moment_μB_per_formula_unit": 3.0}, "list_of_orders_from_another_structure_or_filling": [{"order": "spins opposed in 2/3 of the U–U pairs at 4.21 Å, all at 7.28 Å and none at 7.77 Å", "energy_meV_per_magnetic_atom": -3.3}, {"order": "spins opposed in 2/3 of the U–U pairs at 4.21 Å, all at 7.28 Å and all at 7.77 Å", "energy_meV_per_magnetic_atom": -2.8}, {"order": "parallel spins", "energy_meV_per_magnetic_atom": 0}, {"order": "spins opposed in none of the U–U pairs at 4.21 Å, none at 7.28 Å and all at 7.77 Å", "energy_meV_per_magnetic_atom": 0.2}]}, "ground_state": {"method": "r²SCAN+rVV10", "program": "dft", "energy_above_hull_meV_per_atom": 0}, "notes_on_the_results": {"notes": ["By their coarse meshes of k-points, the list's energies can be several meV off.", "The runs in the list of orders had another structure, spin state or filling of the orbitals than the ground state, so their energies don't measure the coupling of its spins.", "The magnetic order is undecided, since the lowest states are too close to rank with confidence. One of them has opposed spins and no net moment, and the values are for another.", "This is the lowest state found from 20 collinear starts. The list's distances and energies, per U, are from rougher runs with fewer k-points, on one structure close to the final one. With the two compared states relaxed and with the full k-points, the best other state (spins opposed in 2/3 of the pairs at 4.21 Å, none at 7.28 Å and none at 7.77 Å) lies within 0.1 meV per U of it. The list leaves out further states, from +3.5 up.", "Parallel spins gain 391 meV per U on leaving the crystal's symmetry, under which the electrons share a degenerate level's orbitals equally. That comes from filling some of those orbitals rather than others, together with the distortion, and mostly from the filling if the atoms hardly move.", "Spin–orbit coupling, which the search of orders leaves out, splits an f shell's levels by itself, so the real crystal may gain nothing by distorting.", "A distortion to a lower symmetry strains the crystal by up to 0.2% and shifts atoms by up to 0.02 Å, which is averaged out in the structure that is given. Before that averaging, U has 3 F (1 at 2.40 and 2 at 2.45 Å)."]}}